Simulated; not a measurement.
{"formula": "Ba2PtAu3In4", "space_group": "P-4m2", "property": "orbital make-up of the electronic states", "method": {"name": "r²SCAN, with Löwdin's projections of the states", "program": "our DFT code", "known_error": "In our tests on 61 crystals, our DFT code and VASP agreed within 0.05 eV on a centre and 1 point on a share nine times in ten, but another choice of orbitals often changes a share by 10 to 60% of itself, and typically moves a centre by 0.1 eV, or by 0.3 for an early metal's d and 0.7 for a metal's p."}, "notes": ["Our DFT code projects the states on free atoms' orbitals, made orthogonal by Löwdin's method, and our own script averages over energy, so counts and shares are approximate.", "A shell's centre is the mean energy of the middle 80% of its filled states, over all its element's atoms, and its marks are the means around their 10% and 90% points. Its count includes its share of the bonds, so a formally empty shell has one too.", "Energies are from the Fermi level, and states are counted down to −12 eV, or −17 for Ba 5p, In 5s and In 5p. A shell may have gaps between its marks, so its centre is a mean and needn't be a level. Weight in a distant band can pull a mark far out, and the centre too.", "Densities of states are of both spins, and are converged to about 5%, except beside narrow peaks and in dips. Those at the Fermi level are averaged over about 0.1 eV, so beside a steep edge they take in its tail.", "The rest of the states lies in shells that aren't named, such as most elements' outer s, or in no orbital, as between the atoms. Most metals' empty p shells aren't projected on, so their neighbours' counts and shares take in part of that weight.", "The empty d shell of Ba is projected on for the shares, and not for the counts.", "The d shell of Ba is wide enough to take in part of the neighbours' states, so its weight at the Fermi level can be too high."], "structure": {"cell": {"a": 4.858, "c": 11.003}, "sites": [["Ba", "2g", 0, 0.5, 0.239], ["Pt", "1a", 0, 0, 0], ["Au", "1b", 0.5, 0.5, 0], ["Au", "2g", 0, 0.5, 0.6328], ["In", "1c", 0.5, 0.5, 0.5], ["In", "1d", 0, 0, 0.5], ["In", "2g", 0, 0.5, 0.8853]], "relaxed_in": "r²SCAN", "starting_structure": "a calculated one from the Alexandria database"}, "values": {"filled_shells": {"Ba 5p": {"electrons_per_atom": 6.0, "centre_eV": -13.79, "lower_mark_eV": -13.9, "upper_mark_eV": -13.4}, "Pt 5d": {"electrons_per_atom": 9.2, "centre_eV": -2.8, "lower_mark_eV": -3.9, "upper_mark_eV": -1.7}, "Au 5d": {"electrons_per_atom": 9.6, "centre_eV": -4.76, "lower_mark_eV": -5.5, "upper_mark_eV": -3.8}, "In 5s": {"electrons_per_atom": 1.4, "centre_eV": -5.47, "lower_mark_eV": -7.9, "upper_mark_eV": -1.3}, "In 5p": {"electrons_per_atom": 2.3, "centre_eV": -2.78, "lower_mark_eV": -6.7, "upper_mark_eV": -0.3}}, "states_at_the_fermi_level_per_eV_per_atom": 0.51, "mean_states_per_eV_per_atom_in_ranges_from_the_fermi_level": {"−1.5 to 0 eV": 0.45, "−0.3 to 0 eV": 0.5, "0 to 0.3 eV": 0.49, "0 to 1.5 eV": 0.45}, "shares_at_the_fermi_level_percent": {"In 5p": 51, "Ba 5d": 23, "Au 5d": 5, "In 5s": 5, "Pt 5d": 5, "the rest": 11}, "states_at_the_fermi_level_per_eV_per_atom_of_its_element": {"Ba 5d": 0.59, "Pt 5d": 0.24, "Au 5d": 0.089, "In 5s": 0.065, "In 5p": 0.66}}, "ground_state": {"method": "r²SCAN", "program": "our DFT code", "energy_above_hull_meV_per_atom": 26, "magnetic_order": "none"}, "notes_on_the_results": {"notes": ["Within 1.5 eV of the Fermi level the density of states, per eV and atom and averaged over about 0.1 eV, is highest (0.56) at +0.45 eV. Within 1.5 eV of the Fermi level it is lowest (0.27) at the lower end of that range.", "These states are calculated without spin–orbit coupling, which would split Au 5d, Ba 5p, In 5p and Pt 5d."]}, "run_times": {"this_property": ["Our DFT code, r²SCAN single point with density of states, 2 runs (10 atoms, 196 k-points, 1,176-point k-mesh for the density of states): 33 to 35 s each on 16 vCPUs (AMD EPYC).", "Of these, the runs added for the analysis of the shells (methods run: r²SCAN) used 8.8 vCPU-minutes.", "Of these, the runs added for the analysis of the Fermi level (methods run: r²SCAN) used 9.3 vCPU-minutes.", "A calculation may also rest on runs that weren't added for it."]}}